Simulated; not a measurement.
{"formula": "YMgAlGe2", "space_group": "P3m1", "property": "phonon-limited electrical resistivity", "method": {"name": "Harmonic phonons and their coupling to the electrons by linear response in r²SCAN, without spin–orbit coupling, and then the Boltzmann equation, whose result our own script scales to the converged plasma energy", "program": "dft", "known_error": "In our tests it gave 0.35 to 1.6 times the measured resistivities of 37 compounds, and typically 0.85 times."}, "notes": ["The mesh of phonons stands for a supercell 13 Å wide. The electrons' smearing of 0.4 eV, with which the phonons were calculated, can hide a weak charge-density wave. For the sums over the Fermi surface, the phonons and their coupling were interpolated onto a much denser mesh.", "The resistivity that is given without an axis is the inverse of the conductivity's mean over directions, the mean free path is a mean too, and the plasma energy a root mean square.", "In our tests on 20 superconductors, λ in r²SCAN was typically 1.5 times the value inferred from experiment."], "caution": "Some of these results are doubtful; see the notes after them.", "structure": {"cell": {"a": 4.263, "c": 6.914}, "sites": [["Y", "1a", 0, 0, 0], ["Mg", "1b", "1/3", "2/3", 0.3571], ["Al", "1c", "2/3", "1/3", 0.6202], ["Ge", "1b", "1/3", "2/3", 0.7494], ["Ge", "1c", "2/3", "1/3", 0.2396]], "relaxed_in": "r²SCAN", "starting_structure": "a calculated one from the Materials Project"}, "values": {"resistivity_300K_microohm_cm": 62, "resistivity_by_axis_300K_microohm_cm": {"a": 54, "c": 88}, "resistivity_rise_300K_percent_per_K": 0.37, "resistivity_77K_microohm_cm": 8.6, "resistivity_of_8nm_wire_along_best_of_three_axes_300K_microohm_cm": 120, "current_weighted_mean_free_path_300K_nm": 17, "drude_lifetime_300K_fs": 27, "electronic_thermal_conductivity_by_wiedemann_franz_300K_W_per_m_K": 12, "plasma_energy_eV": 1.7, "plasma_energy_by_axis_eV": {"a": 1.8, "c": 1.4}, "root_mean_square_fermi_speed_1e6_m_per_s": 0.39, "states_of_both_spins_at_fermi_level_per_eV_per_atom": 0.16, "electron_phonon_coupling_lambda": 0.18, "transport_electron_phonon_coupling": 0.21, "phonon_energy_below_which_half_of_the_transport_coupling_lies_meV": 18, "phonon_energy_below_which_half_of_the_resistivity_at_77K_lies_meV": 17}, "ground_state": {"method": "r²SCAN", "program": "dft", "energy_above_hull_meV_per_atom": 0, "magnetic_order": "none"}, "notes_on_the_results": {"notes": ["The density of states is averaged over much less than 0.1 eV, and a mean over that range differs from it.", "In μΩ cm, the resistivity is 1207 times the transport coupling, λ_tr, over the square of the plasma energy in eV, times 0.94 for how fully 300 K excites the phonons, and times 0.77 for the rest: the current favours the states that scatter least, and the bands change within kT of the Fermi level. The rise with temperature and the value at 77 K are by Ziman's formula, which at 77 K lay 10 to 80% above the full Boltzmann equation in our tests.", "The wire is a square one along a, the best of three directions at right angles, whose walls scatter every electron diffusely. Wires in other directions may differ: in our two tests on cubic metals, they gave up to 7% more in NiAl, and about twice as much in ReO₃.", "The mean free path isn't scaled to the converged plasma energy, and its convergence with the mesh for the Fermi surface wasn't checked. With an eighth of the points on the mesh for the Fermi surface, the resistivity comes out 2% lower, and changes by up to 3% along single directions, and the wire's differs by 2%. The density of states on the mesh for the Fermi surface is 5% above the converged one, so λ is probably about as much too high. The figure that is given for the states at the Fermi level is the converged one, and not the mesh's. The phonons' own mesh wasn't refined. At q = (0.5, 0, 0) and q = (0.5, 0, 0.5) in the reciprocal axes of the cell that is given, where a distortion would double the primitive cell, the phonons are merely interpolated, so an instability there could be missed.", "The Fermi level lies on a narrow peak, where the density of states is 27% above its mean over about 0.2 eV either way. The smeared phonons don't feel that peak, and scattering would wash it out, so λ may be too high."]}, "run_times": {"this_property": ["r²SCAN single point, 2 runs (5 atoms): 7 s (108 k-points) and 21 s (972 k-points) on 4 vCPUs (Intel Xeon).", "r²SCAN relaxation (5 atoms, 450 k-points, 2 steps): 15 s on 4 vCPUs (Intel Xeon).", "r²SCAN DFPT electron–phonon coupling with its ground state, Boltzmann resistivity and Eliashberg equations (5 atoms, 486 k-points, 18-point q-mesh, 9,216-point fine k- and q-mesh): 8.0 min on 60 vCPUs (Intel Xeon).", "Together these used 8.0 vCPU-hours."]}}